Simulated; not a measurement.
{"formula": "Mg2Ni3Al", "space_group": "P6_3/mmc", "property": "relaxed structure and formation energy", "method": {"name": "r²SCAN", "program": "dft", "known_error": "On alloys and other crystals with few anions or none in our tests, it missed measured formation enthalpies by 0.05 eV per atom and volumes by 1.5% on average. Its competing phases and elements may have used any of our builds. Put on one zero, their energies agreed within 0.13 meV per atom in nine of ten, but about one magnetic run in fifty ended in another state."}, "notes": ["A learned potential took the relaxation's first steps, and DFT finished it. No distortion of lower symmetry was looked for, except any that an order of spins or orbitals brings, so the crystal may be unstable against one.", "The hull is built from a list of measured and predicted phases of these elements, in the same method. Most of those were relaxed by a learned potential and then loosely by DFT, which in a few left the potential's cell as it was.", "In our tests the cohesive energies of 22 transition metals missed by 0.4 eV per atom on average, and a compound carries its elements' errors in proportion.", "The states at the Fermi level are averaged over about 0.1 eV.", "The formation energy is relative to hcp Mg, ferromagnetic fcc Ni and fcc Al.", "Our list of phases has no other structure of this formula, so none was compared."], "values": {"formation_energy_eV_per_atom": -0.345, "energy_above_hull_meV_per_atom": 0, "cohesive_energy_eV_per_atom": 3.84, "band_gap_eV": 0.0, "states_at_fermi_level_per_eV_per_atom": 0.44, "unenhanced_sommerfeld_coefficient_mJ_per_K2_per_mol_of_atoms": 1.03, "density_g_per_cm3": 5.17, "volume_Å3_per_atom": 13.48, "magnetic_order": "none", "dimensions_of_bonding": 3, "is_polar": false, "nearest_neighbours_Å": {"Ni–Al": 2.4, "Ni–Ni": 2.4, "Mg–Ni": 2.76}, "neighbours": {"Mg": "9 Ni (3 at 2.76 and 6 at 2.85 Å), 4 Mg (1 at 2.77 and 3 at 3.04 Å) and 3 Al at 2.92 Å", "Ni": "4 Ni (2 at 2.40 and 2 at 2.58 Å), 2 Al at 2.40 Å and 6 Mg (2 at 2.76 and 4 at 2.85 Å) [icosahedron]", "Al": "6 Ni at 2.40 Å and 6 Mg at 2.92 Å [icosahedron]"}, "shortest_distances_of_other_pairs_Å": {"Al–Al": 3.77}, "lowest_mixture_of_other_formulas": [{"formula": "MgNi2", "space_group": "P6_3/mmc", "share_of_atoms": 0.333, "formation_energy_eV_per_atom": -0.167, "structure_is_from": "the Materials Project"}, {"formula": "Mg3Ni2Al", "space_group": "Fd-3m", "share_of_atoms": 0.333, "formation_energy_eV_per_atom": -0.319, "structure_is_by_analogy": true}, {"formula": "MgNi3Al2", "space_group": "P4/mmm", "share_of_atoms": 0.333, "formation_energy_eV_per_atom": -0.507, "structure_is_from": "Alexandria"}], "energy_above_that_mixture_meV_per_atom": -14}, "structure": {"cell": {"a": 4.978, "c": 7.538}, "sites": [["Mg", "4f", "1/3", "2/3", 0.0662], ["Ni", "6h", 0.8274, 0.6548, 0.25], ["Al", "2a", 0, 0, 0]], "relaxed_in": "r²SCAN", "before_relaxation": {"source": "a calculated one from the Open Quantum Materials Database", "space_group": "P6_3/mmc", "cell": {"a": 5.018, "c": 7.571}, "sites": [["Mg", "4f", "1/3", "2/3", 0.0658], ["Ni", "6h", 0.8276, 0.6552, 0.25], ["Al", "2a", 0, 0, 0]]}}, "notes_on_the_results": {"notes": ["The relaxed crystal is itself among the listed phases, one from OQMD.", "No lower state came from starting with parallel spins."]}, "run_times": {"relaxation_and_ground_state": ["The learned potential PET-OMat, first guess at the structure, which DFT may not use (12 atoms): 10 s on 4 vCPUs (AMD EPYC).", "r²SCAN single point, 5 runs (12 atoms): from 7 s (245 k-points, light settings) to 15 s (700 k-points) on 4 vCPUs (AMD EPYC), summing to 59 s.", "r²SCAN relaxation, 2 runs (12 atoms): 7 s (700 k-points, 4 steps) and 8 s (320 k-points, 5 steps) on 16 vCPUs (AMD EPYC).", "r²SCAN single point with band energies (12 atoms, 384 k-points, bands at 129 k-points): 10 s on 16 vCPUs (AMD EPYC).", "Together these used 11 vCPU-minutes."]}}